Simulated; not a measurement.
{"formula": "InNb3(PO4)6", "space_group": "R3", "property": "second-order optical susceptibility", "method": {"name": "r²SCAN perturbation theory to third order, for the electrons at low frequency with the ions held", "program": "The DFT code, with our own scripts for the figures over directions", "known_error": "In our tests on 17 crystals with gaps over 1.5 eV in r²SCAN, a main entry was typically 15% from the one measured with infrared light and at worst 3 times it, in NaNO₂, and small entries were far rougher."}, "notes": ["The response has local fields but no excitons, and keeps r²SCAN's own gap, which is about 3.5 eV on its k-mesh, though a mesh can miss the band edges.", "d is half of χ⁽²⁾, in Voigt's notation with x along a and z along c. Symmetry, and Kleinman's at low frequency, gives the entries that aren't listed, and all change sign in the inverted crystal.", "A powder's d is Kurtz and Perry's root mean square over orientations, which ignores phase matching. The largest d is a size, without its sign.", "Miller's ratio is the powder's d over the cube of the mean linear susceptibility.", "The remaining notes are on the crystal's structure and ground state.", "In a wide-gap oxide of Ti, V, Nb, Ta, Mo or W, the gap in r²SCAN is typically 0 to 15% below the measured edge of absorption, by our tests."], "structure": {"cell": {"a": 8.691, "c": 22.374}, "sites": [["In", "3a", 0, 0, 0.0006], ["Nb", "3a", 0, 0, 0.2186], ["Nb", "3a", 0, 0, 0.5009], ["Nb", "3a", 0, 0, 0.7171], ["P", "9b", 0.0019, 0.7181, 0.1087], ["P", "9b", 0.0557, 0.3835, 0.2763], ["O", "9b", 0.0058, 0.8136, 0.4545], ["O", "9b", 0.0174, 0.1902, 0.2689], ["O", "9b", 0.0531, 0.8432, 0.7647], ["O", "9b", 0.0616, 0.8389, 0.0558], ["O", "9b", 0.1588, 0.4811, 0.2199], ["O", "9b", 0.1594, 0.6874, 0.8322], ["O", "9b", 0.1704, 0.4431, 0.6143], ["O", "9b", 0.1803, 0.4631, 0.3307]], "relaxed_in": "r²SCAN", "starting_structure": "a guess, made by putting other elements into another crystal's structure, and relaxing or resizing it with learned potentials"}, "values": {"powder_d_pm_per_V": 1.59, "largest_d_with_pump_and_harmonic_polarised_alike_pm_per_V": 2.18, "light_polarised_for_that_d": "along c", "d_pm_per_V": {"d33": -2.18, "d11": -1.46, "d22": 1.03, "d31": 0.73}, "refractive_indices_for_light_polarised": {"across c": 1.815, "along c": 1.782}, "miller_ratio_pm_per_V": 0.138}, "ground_state": {"method": "r²SCAN", "program": "dft", "energy_above_hull_meV_per_atom": 0, "magnetic_order": "none"}, "run_times": {"this_property": ["r²SCAN DFPT Raman tensors and χ⁽²⁾ with their ground state (34 atoms, 2×2×2 k-mesh, further k-points of its own for the field's response): 67 s on 16 vCPUs (AMD EPYC)."]}}